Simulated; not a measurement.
{"formula": "PrAu3Al7", "space_group": "R-3c", "property": "Bader charges", "method": {"name": "r²SCAN, with Bader's analysis of the density", "program": "our DFT code", "known_error": "In our tests on ten compounds of lanthanides with 4f in the core, our DFT code's charge on the lanthanide was 0.03 to 0.08 e higher than VASP's, and no other element's differed by more."}, "notes": ["Sites are numbered by element in the order of the structure's list, and are given only where an element's atoms differ by 0.05 e or more.", "A Bader charge is not an oxidation state: in a salt it's usually smaller, and in an alloy it also counts how the atoms share the space.", "Our own script averages the atoms' charges, and gives any maximum of the density on a bond between two like atoms of a non-metal or metalloid to those atoms.", "Electrons between the atoms, as in an electride, count as an atom's unless the density has a maximum there.", "The values leave out spin–orbit coupling.", "The remaining notes are on the crystal's structure and ground state.", "Pr is calculated as trivalent, with its 4f electrons held in the core, so their moment and levels are left out. Its PAW file is pslibrary's, regenerated with an added f projector that was set by agreement with VASP.", "The ground state's values with spin–orbit coupling are our DFT code's without it, plus the changes that VASP finds in r²SCAN, since our DFT code can't add it with our PAW files that hold 4f electrons in the core."], "values": {"mean_charges_e": {"Pr": 1.51, "Au": -3.49, "Al": 1.28}, "charges_of_unlike_sites_e": {"Al1": 1.32, "Al2": 1.27}, "mean_basin_volumes_Å3": {"Pr": 19.9, "Au": 35.4, "Al": 10.8}}, "structure": {"cell": {"a": 8.126, "c": 21.129}, "sites": [["Pr", "6b", 0, 0, 0], ["Au", "18e", 0.3218, 0, 0.25], ["Al", "6a", 0, 0, 0.25], ["Al", "36f", 0.0098, 0.2038, 0.1371]], "relaxed_in": "r²SCAN", "starting_structure": "a measured one from the Crystallography Open Database"}, "ground_state": {"method": "r²SCAN", "program": "our DFT code", "energy_above_hull_meV_per_atom": 19, "magnetic_order_without_4f_moments": "none"}, "run_times": {"this_property": ["Our DFT code, r²SCAN single point with Bader charges (22 atoms, 6×6×6 k-mesh): 21 s on 16 vCPUs (AMD EPYC)."]}}